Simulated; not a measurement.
{"film": "amorphous In–Ga oxide (In:Ga = 3:1)", "defect": "an oxygen vacancy", "method": "Plane-wave PAW DFT in VASP 6.6.1, with the potentials In_d, Ga_d_GW, Zn, O and H, at 450 eV, in a periodic amorphous cell of about 72 metal atoms, made self-consistent at the one k-point (¼, ¼, ¼). Each run begins with a rough one in PBEsol, which in a charged cell gives a BRMIX warning, as it starts from neutral atoms. Every run is a single point at a structure that r²SCAN relaxed in our DFT code, in a cell that a learned potential had quenched. A defect's structure is a minimum from a search about one site. It needn't be the lowest there, nor its charge the stable one. The cell has one defect for about 100 O, and a uniform background cancels any charge. Its O are matched to the perfect film's by the least movement, which also names any vacant site, and a distance from the defect is from the nearest of that site and its H. r²SCAN and LAK are meta-GGAs, and HSE06 is a screened hybrid. A shift is a core electron's binding energy, as XPS sees it, less its element's mean in the perfect cell. An initial-state shift has no hole, and is that of the depth of r²SCAN's 1s level, for the metals too. A shift with the hole comes from the cost in total energy of taking an electron from one atom's O 1s, In 3d, Ga 2p or Zn 2p shell and out of the cell, while the valence electrons relax, without spin, and the atoms and the other core electrons are held. That cost less the 1s level's depth is set against its mean over eight O, or two atoms of that metal, drawn at random from the perfect cell, and the difference is added to the initial-state shift. A defect's cell is aligned with the perfect one on the levels of the half of the atoms that lie furthest from the defect. The atoms described are any hydroxyl's O, the nearest metal to any H on metal and, where electrons are trapped, the nearby metal or pair of metals whose spheres gain most s electrons in r²SCAN. Beside an H, those must also match the metals that hold the electrons in our DFT code. If that leaves no O or no metal, the most changed one is added, which is that within 4 Å whose 1s level the defect moves most, up or down. In, Ga and Zn count as bonded to O within 2.65, 2.35 and 2.5 Å, and to H within 2.45, 2.2 and 2.25, and H to O within 1.3.", "film's_making": "The film is modelled by 8 cubic, periodic and stoichiometric cells of 180 atoms, with no surface and no hydrogen of their own. A learned potential cooled each from a melt, at 10 K/ps from 1,900 to 700 K, at no pressure. r²SCAN relaxed the cells to zero pressure, though a cube keeps a shear stress of about 1 GPa, and aged them: it put a vacancy (neutral, and +2) or a proton at each O, or a hydride beside each metal atom, relaxed, undid that and relaxed again, and kept any form that was over 0.04 eV lower with no O–O or metal–metal bond. A wider search can still find lower ones. A sputtered or ALD film isn't made so, and its structure may differ.", "known_errors": "An initial-state shift can have the wrong sign beside a defect: in our first 450 or so defects, r²SCAN's hole added 0.4 to 1.0 eV at a hydroxyl, and took 0.3 to 1.0 eV from a metal with trapped electrons, 0.2 ± 0.1 from a hydride's metal and 0.1 ± 0.2 from an O beside a vacancy. Beside a charged defect that was alone, with no free carriers, the shifts would be roughly 0.2 eV higher for each positive charge and lower for each negative one, which can be 100% of them, and that isn't added. The few drawn atoms leave the zero of the shifts with a hole unsure by about 0.04 eV, or 8% of a shift of 0.5 eV. In five defects' cells, a cutoff of 600 eV or four k-points moved r²SCAN's shifts by at most 0.01 eV, or 2% of their mean size. Between gases, such shifts were within about 5% of those of PySCF with all electrons, though each metal had only two or three gases. No larger cell was tried, and no second code has repeated a film.", "lab_check": "Against hydroxyls' measured O 1s shifts in eight crystalline hydroxides and oxyhydroxides, r²SCAN's were 14% (0.16 eV) off on average, mostly too small, which passes our bar of 25%. LAK's and HSE06's were 12% off. In amorphous InGaZnO₄, ZnGa₂O₄ and ZnAl₂O₄, seven separations of O 1s from a metal's line, less the same in that metal's own oxide, were 92% (0.23 eV) off in r²SCAN, which misses that bar, though the sources themselves scatter by 0.1 to 0.3 eV. The shifts of metal–metal bonds in GaSe and InSe had the right sign and were 33% too small, but are too few for a test. No shift at a vacancy or a hydride was checked.", "series": "XPS shifts: oxygen vacancies in amorphous In–Ga oxide (In:Ga = 3:1)", "cell": {"name": "cell 3, site 130", "atoms_with_no_defect": "In54 Ga18 O108", "side_Å": 13.35, "film's_density_g/cm³": 6.51}, "charge": "+2", "metals_about_the_vacant_site_in_the_perfect_film": "In3", "atoms_within_4_Å_of_the_defect_or_described_below,_by_their_numbers_in_this_cell,_xyz_in_Å": "the vacant site: 0.00 0.00 0.00; O 158: 0.06 0.81 1.59; In 9: 2.01 0.70 0.84; In 33: -0.95 -2.06 -1.06; O 89: -1.89 -1.59 0.77; In 6: -0.42 2.31 -1.18; In 28: -2.35 0.53 1.07; O 129: -2.19 1.29 -0.92; O 123: 1.45 2.56 -0.30; O 149: 2.93 0.39 -0.99; O 115: 0.78 -2.18 -2.26; O 82: -1.77 -0.97 -2.78; Ga 67: -0.55 0.92 3.34; O 140: 0.99 -3.38 0.32; O 164: 0.46 1.81 -3.02; O 159: 2.63 -0.77 2.33; O 111: -2.08 -0.11 3.14; O 175: -2.46 2.43 1.99", "atoms": [{"line": "O 1s of atom 89", "is": "the most changed O within 4 Å", "neighbours_(and_how_many_O_each_metal_has)": "In at 2.11 Å (4 O), In at 2.19 Å (6 O), In at 2.27 Å (6 O), In at 2.45 Å (5 O)", "from_the_defect_Å": 2.59, "in_the_perfect_film": "In at 2.14 Å (6 O), In at 2.20 Å (5 O), In at 2.23 Å (5 O), In at 2.31 Å (5 O)", "moved_from_there_Å": 0.21, "initial-state_shift_in_r²SCAN_eV": 0.54, "of_which_the_change_from_the_perfect_film_eV": 0.45, "shift_with_the_hole_eV": {"r²SCAN": 0.25, "LAK": 0.25, "HSE06": 0.27}}, {"line": "In 3d of atom 33", "is": "the most changed metal within 4 Å", "neighbours": "O at 2.02, 2.11, 2.11 and 2.19 Å; nearest metal Ga at 3.07 Å", "from_the_defect_Å": 2.5, "in_the_perfect_film": "O at 2.05, 2.15, 2.17, 2.23 and 2.24 Å; nearest metal Ga at 3.14 Å", "moved_from_there_Å": 0.34, "initial-state_shift_in_r²SCAN_eV": 0.43, "of_which_the_change_from_the_perfect_film_eV": 0.46, "shift_with_the_hole_eV": {"r²SCAN": 0.3, "LAK": 0.27, "HSE06": 0.35}}], "other_atoms_within_4_Å": {"columns": "the atom (and its neighbours), its distance from the defect in Å, its initial-state shift in r²SCAN, and the change in that from the perfect film, in eV", "rows": ["O 158 (In2Ga, was In3Ga) 1.79 0.09 -0.07", "In 9 (5 O, was 6 O) 2.28 0.19 0.32", "In 6 (5 O) 2.63 0.33 0.20", "In 28 (6 O, was 5 O) 2.64 -0.18 -0.19", "O 129 (In4) 2.70 0.49 0.12", "O 123 (In3Ga) 2.96 0.47 0.25", "O 149 (In2Ga) 3.12 -0.17 0.24", "O 115 (In2Ga) 3.24 -0.06 0.29", "O 82 (In4) 3.44 0.23 0.11", "Ga 67 (4 O) 3.51 0.08 0.09", "O 140 (In2Ga) 3.54 0.54 0.06", "O 164 (In4) 3.55 0.17 -0.24", "O 159 (In4) 3.60 0.45 0.27", "O 111 (In2Ga) 3.76 -0.15 -0.23", "O 175 (In2Ga) 3.99 -0.06 -0.17"]}, "initial-state_shifts_in_r²SCAN_of_the_cell's_107_O": {"mean_change_from_the_perfect_film_of_the_12_within_4_Å_eV": 0.09, "greatest_eV": {"here": 0.71, "at_the_same_sites_in_the_perfect_film": 0.73}, "number_over_+0.8_eV": {"here": 0, "at_the_same_sites_in_the_perfect_film": 0}}, "rough_addition_to_the_shifts_beside_the_defect_if_it_were_alone,_with_no_background_or_free_carriers,_as_a_point_charge_in_the_film's_calculated_static_permittivity_eV": 0.33, "mean_seconds_for_one_hole_on_16_vCPUs,_with_the_last_two_starting_from_r²SCAN's_orbitals": {"the start in PBEsol": 417, "r²SCAN": 504, "LAK": 719, "HSE06": 3552}, "run_times": ["r²SCAN ground state, with core levels and field gradients, in VASP, 2 runs (179 to 180 atoms): 660 to 694 s each on 16 vCPUs (AMD EPYC, Intel Xeon).", "single points with a core hole in r²SCAN, then LAK, then HSE06, in VASP, 2 runs (179 atoms): 5,145 to 5,241 s each on 16 vCPUs (AMD EPYC).", "LAK ground state, with core levels and field gradients, in VASP (179 atoms): 600 s on 16 vCPUs (AMD EPYC).", "HSE06 ground state, with core levels and field gradients, in VASP (179 atoms): 3,029 s on 16 vCPUs (Intel Xeon)."]}